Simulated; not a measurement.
{"material": "amorphous B₄₅N₄₀H₁₅ at 2.411 g/cm³", "nominal_atomic_percent": {"B": 45.0, "H": 15.0, "N": 40.0}, "how_its_cells_were_made": "Learned potentials (NEPs) cooled 6 melts of about 112 atoms (starting temperature 4000 K) at 8.8 to 140 K/ps, at the stated density. Of several coolings of each, the amorphous one of lowest energy was annealed by the learned potential PET-MAD. The amorphous ones were 5 from NEP89. VASP, in r²SCAN+rVV10 without spin, then relaxed each glass's atoms at 0 K. Springs hindered gas molecules from forming while it was hot. The density is an input. So fast a quench leaves far more dangling bonds than a real film has, and the composition may really crystallise or unmix.", "remarks": ["Some of these results are doubtful; see the notes after them."], "cell": "Number 1 of 5. One cell's values scatter about the glass's.", "atoms_in_the_cell": {"B": 50, "H": 17, "N": 45}, "structure": {"method": "A learned potential's quench, last relaxed in r²SCAN+rVV10 by our DFT code.", "cubic_cell_side_angstrom": 9.353, "positions_angstrom": {"B": [[4.75, 7.26, 2.58], [5.97, 7.99, 4.83], [0.92, 8.12, 5.95], [5.03, 7.9, 9.25], [8.8, 5.54, 4.36], [1.4, 7.45, 7.72], [1.04, 3.71, 3.96], [6.8, 0.27, 0.27], [1.2, 9.07, 0.61], [0.77, 1.75, 2.36], [7.64, 4.61, 0.5], [7.83, 2.06, 4.99], [5.62, 3.06, 4.08], [7.14, 4.39, 7.32], [4.25, 1.78, 8.88], [6.64, 6.02, 3.49], [8.24, 9.2, 5.9], [3.46, 8.04, 4.16], [9.35, 3.12, 7.42], [2.15, 7.17, 2.0], [3.1, 3.66, 8.17], [2.51, 0.13, 2.96], [2.76, 6.5, 8.4], [4.55, 7.48, 6.59], [2.12, 7.15, 5.92], [6.48, 2.87, 0.33], [2.65, 5.7, 3.97], [6.29, 3.82, 5.99], [9.04, 6.97, 0.03], [1.4, 1.36, 4.95], [3.05, 0.06, 6.04], [3.2, 8.97, 8.31], [4.92, 4.67, 2.25], [3.61, 5.38, 6.46], [4.26, 2.2, 6.1], [9.28, 0.05, 3.77], [0.46, 3.52, 5.92], [1.28, 2.18, 9.29], [6.52, 8.77, 7.37], [8.45, 6.81, 6.97], [0.51, 7.58, 2.22], [6.14, 5.49, 6.36], [7.47, 1.6, 7.51], [1.18, 0.67, 7.5], [4.62, 2.25, 1.96], [4.11, 0.37, 3.88], [7.84, 3.54, 2.79], [3.82, 9.22, 1.29], [7.72, 2.85, 6.47], [8.5, 7.19, 4.46]], "H": [[1.81, 5.51, 0.59], [9.2, 3.94, 8.29], [1.64, 5.16, 5.66], [8.09, 5.55, 2.41], [2.27, 4.51, 2.35], [6.88, 8.68, 2.14], [5.79, 4.72, 8.83], [4.38, 4.71, 1.19], [3.49, 0.26, 7.22], [3.35, 5.74, 0.93], [7.96, 0.54, 1.87], [9.25, 5.51, 1.35], [6.62, 4.62, 5.09], [8.21, 1.72, 0.0], [0.39, 3.64, 1.9], [6.92, 1.74, 3.13], [2.72, 3.33, 0.91]], "N": [[7.41, 5.84, 6.91], [0.72, 1.88, 7.98], [9.15, 8.1, 3.36], [2.5, 6.25, 0.67], [6.67, 4.21, 8.76], [3.17, 5.03, 7.8], [3.98, 7.57, 8.17], [3.78, 0.52, 9.28], [7.38, 3.54, 1.39], [2.5, 5.71, 5.49], [6.99, 7.16, 4.25], [8.49, 5.74, 0.71], [5.78, 8.29, 6.27], [4.94, 8.33, 3.84], [4.7, 7.95, 1.31], [8.41, 0.71, 4.77], [1.48, 0.29, 6.05], [6.19, 8.62, 8.78], [5.44, 5.91, 2.78], [3.89, 2.49, 7.57], [7.84, 5.04, 3.28], [4.85, 6.03, 6.21], [1.24, 0.84, 3.49], [4.93, 3.36, 2.85], [3.09, 6.89, 3.23], [7.08, 2.55, 3.75], [0.91, 1.29, 1.03], [2.13, 4.57, 3.34], [7.02, 0.22, 1.68], [5.04, 2.44, 0.59], [1.37, 2.71, 5.07], [3.86, 1.04, 5.27], [0.12, 8.03, 0.87], [0.02, 6.94, 8.01], [8.78, 7.82, 5.84], [2.24, 3.25, 0.02], [0.19, 4.55, 4.94], [7.67, 0.25, 7.11], [7.24, 1.62, 9.03], [5.15, 3.09, 5.42], [3.34, 7.99, 5.7], [3.94, 0.98, 2.47], [0.2, 3.09, 2.74], [2.35, 8.69, 1.68], [1.68, 8.92, 8.42]]}}, "density": {"method": "It's an input.", "g_per_cm3": 2.41}, "pressure": {"method": "The static pressure at that density, in r²SCAN+rVV10 by our DFT code.", "known_error": "It was within 1.5 GPa of VASP's in 19 films. It depends on the quench, and isn't a prediction of a deposited film's stress.", "gpa": 1.6}, "thermal_conductivity": {"method": "Calculated by the harmonic theory of Allen and Feldman, in r²SCAN+rVV10 without spin, by our plane-wave PAW DFT code. That relaxed the cell's atoms again at its volume, to 0.003 eV/Å, and found its force constants by perturbation theory, at 500 eV and the k-point (¼, ¼, ¼). They were interpolated to 4×4×4 wavevectors, with the long-ranged forces of the Born charges. A mode's diffusivity sums its couplings to the others by the heat flux, and we gave that sum's delta function a Gaussian's standard deviation of 2.3 meV, which is four spacings of the lower half of the modes. The modes have Bose–Einstein statistics, and the structure is frozen at every temperature. Anharmonicity, the long free paths of sound waves, any electrons' heat and a film's interfaces are left out.", "known_error": "It failed its check, and can read far too low. For 17 films of silicon nitride, silicon and carbon at room temperature, it gave a median 0.7 of the measured value, and 0.4 to 1.0 for eight in ten. It told them apart no better than one constant does. Hydrogenated silicon came out at a third of the measured value, and a bulk diamond-like carbon at under a tenth. Three carbon films read 0.8 to 1.5 at room temperature, and 0.4 to 0.9 at 100 K.", "cautions": ["Some of these results are doubtful; see the notes after them."], "at_300_k_w_per_m_k": 1.56, "along_x_y_and_z_at_300_k_w_per_m_k": [1.17, 1.69, 1.82], "by_temperature_w_per_m_k": {"100 K": 0.437, "150 K": 0.763, "200 K": 1.07, "250 K": 1.34, "300 K": 1.56, "400 K": 1.9, "500 K": 2.12, "600 K": 2.27}, "notes_on_the_results": {"cautions": ["In this cell, halving or doubling the Gaussian changes the value at 100 K by 22%."]}}, "dielectric_response": {"method": "Perturbation theory in r²SCAN+rVV10 by our DFT code, on a shifted 2×2×2 mesh, with the ions' part from the harmonic modes at Γ. One soft mode can dominate that part in a cell.", "known_error": "These weren't checked against measurements, and defect levels in a quenched cell's gap can inflate them. In 16 cells the electronic constant was a median 7% above that of a method in VASP, and the static one 11%.", "electronic_dielectric_constant": 4.7, "static_dielectric_constant": 7.83, "mean_born_charges_e": {"B": 1.79, "H": 0.2, "N": -2.06}}, "notes_on_the_results": {"remarks": ["1 of the 6 melts ended with crystallites or stacked layers, and is left out."]}, "run_times": ["r²SCAN+rVV10 relaxation, perturbation theory with a field and Allen–Feldman sums in our DFT code (112 atoms): 454 s on 16 vCPUs (AMD EPYC)."]}